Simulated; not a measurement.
{"formula": "Ag3OsI2F6", "space_group": "C2/m", "property": "band gap", "method": {"name": "HSE06, without phonons or spin–orbit coupling", "program": "dft", "known_error": "In our one test on a magnet of a 4d or 5d metal HSE06's gap was about 2 eV wider than the measured one, and in 44 magnetic insulators of 3d metals it missed by 0.7 eV on average."}, "notes": ["Whether the gap is direct is judged in the zone of the magnetic cell, which is twice as large as the crystal's primitive cell and folds its bands.", "Spin–orbit coupling, which is left out, may change this gap.", "The remaining notes are on the crystal's structure and ground state.", "The magnetic orders were compared without spin–orbit coupling, which is strong on Os, and can change which is lowest.", "r²SCAN can choose the wrong magnetic order, or give one to a crystal that really has none."], "caution": "The crystal's structure or ground state is in some doubt; see the notes after the results.", "structure": {"cell": {"a": 14.021, "b": 7.342, "c": 4.836, "beta": 92.29}, "sites": [["Ag", "2a", 0, 0, 0], ["Ag", "4f", 0.25, 0.25, 0.5], ["Os", "2d", 0, 0.5, 0.5], ["I", "4i", 0.1899, 0, 0.12], ["F", "4i", 0.3888, 0, 0.7091], ["F", "8j", 0.0571, 0.3152, 0.7239]], "relaxed_in": "r²SCAN", "starting_structure": "a calculated one from the Alexandria database"}, "values": {"band_gap_eV": 1.95, "gap_type": "indirect, but nearly direct", "least_direct_gap_eV": 1.98, "band_gap_with_spin_orbit_eV": null}, "ground_state": {"method": "r²SCAN", "program": "dft", "energy_above_hull_meV_per_atom": 0, "band_gap_eV": 1.16, "band_gap_with_spin_orbit_eV": 0.89, "magnetic_order": "antiferromagnetic"}, "notes_on_the_results": {"notes": ["HSE06 with spin–orbit coupling isn't set up here for magnets. The change that the coupling makes in r²SCAN would leave a gap of 1.69 eV, but what it does to this partly filled shell there needn't hold in HSE06.", "The remaining notes are on the crystal's structure and ground state.", "The ground state's band edges weren't searched for again with spin–orbit coupling, so its gap with that may be too wide."]}, "run_times": {"this_property": ["HSE06 single point with band energies (24 atoms, 16 k-points, bands at 3 k-points, spin-polarised): 54 s on 16 vCPUs (AMD EPYC)."]}}